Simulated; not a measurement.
{"formula": "Mg5Sn2Ge2", "space_group": "Cmce", "property": "optical response and colour of a metal", "method": {"name": "r²SCAN", "program": "dft", "known_error": "In our tests on 21 metals, its reflectance near 633 nm missed the measured one by 4 percentage points in the median, but by 19 to 28 in copper, TiN and AuAl₂, and in an earlier test by 38 in VN."}, "notes": ["The spectrum is that of independent particles, without local fields or spin–orbit coupling. The free electrons' damping isn't calculated, but taken as 0.1 eV. The transitions between bands are smeared by 0.1 eV, and their lifetimes, which would smooth peaks and dips, are left out.", "A reflectance is a flat surface's at normal incidence, and the colour is that of its mirror reflection in daylight. They and ε are means over polarisations. The film is free-standing and has that mean ε, and the sunlight is AM1.5G. The sphere is far smaller than the wavelength, and a value for a range is a mean over photon energy.", "The lowest plasmon is taken as the first energy at which ε₁ rises through zero with an ε₂ under 2, or under 5 if that zero is sharp. The strongest peak of energy loss can lie far higher. Over 8 eV ε₁ often grazes zero, so the plasmon can be many eV wide, and another zero could have counted. Its energy hasn't been tested against measurement.", "The remaining notes are on the crystal's structure and ground state.", "r²SCAN puts grey tin, the reference for Sn, about 0.1 eV per atom too far below white tin, the metal (against the real difference in Mehl et al., arXiv:2010.07168). So a metal's formation energy can be about 0.1 eV too high for each Sn atom, as our fit to measured intermetallics also finds, with a wide scatter. That changes its energy above the hull only where elemental Sn is a competing phase."], "structure": {"cell": {"a": 16.259, "b": 6.929, "c": 6.931}, "sites": [["Mg", "4a", 0, 0, 0], ["Mg", "16g", 0.1219, 0.1763, 0.3242], ["Sn", "8d", 0.2322, 0, 0], ["Ge", "8f", 0, 0.1283, 0.6283]], "relaxed_in": "r²SCAN", "starting_structure": "a calculated one from the Alexandria database"}, "values": {"unscreened_plasma_energy_of_free_electrons_eV": 4.22, "least_unscreened_plasma_energy_over_polarisations_eV": 0.95, "polarisation_of_plasmon_and_onset": "along c", "lowest_plasmon_eV": 13.73, "interband_onset_eV": null, "reflectance_percent": {"450 nm": 63, "550 nm": 64, "633 nm": 64, "650 nm": 64}, "permittivity_at_633_nm": {"ε1": -2.4, "ε2": 36}, "interband_ε2": {"0.5 eV": 48, "0.75 eV": 32, "1 eV": 25, "1.25 eV": 23, "1.5 eV": 35, "2 eV": 35, "3 eV": 21, "5 eV": 4.4}, "plasmonic_quality_−ε1/ε2_at_633_nm": 0.07, "colour_CIELAB": {"L*": 84, "a*": 1, "b*": 0, "C*": 1}, "sunlight_absorbed_by_an_opaque_piece_percent": 36, "daylight_through_a_10_nm_film_percent": 13, "width_of_hyperbolic_range_eV": 0.38, "absorption_of_a_small_sphere_in_water_um2_per_um3": {"400 to 700 nm": 9.8, "700 to 1350 nm": 3.5}, "mean_interband_ε2_from_800_to_2500_nm": 31}, "ground_state": {"method": "r²SCAN", "program": "dft", "energy_above_hull_meV_per_atom": 111, "magnetic_order": "none"}, "notes_on_the_results": {"notes": ["The free electrons' plasma energy is 4.22 eV (1.0 along a, 5.0 along b and 5.3 along c). The plasmon is given for light polarised along c, where the crystal conducts best. That polarisation's ε₁ first rises through zero at 1.27 eV, but with an ε₂ of 23 that is too damped to count as a plasmon. The lowest zero that is sharp, or has little loss, is the plasmon at 13.73 eV.", "Up to 8 eV, the mean ε₂ of the transitions between bands has a local peak of 41 at 1.7 eV. For light polarised along c, the ε₂ of the transitions between bands is already over 1 at 0.3 eV, the lowest energy that is looked at, so no onset is given. A clear window, in which it stays under 1 just above the plasmon, is looked for only where the plasmon lies under 5 eV.", "At 633 nm, by axis, ε is 4.0 + 45i along a, −5.2 + 31i along b and −6.0 + 31i along c.", "The absorption of a small sphere of it in water has no strong, clear peak between 0.5 and 5 eV, but rises to 78 μm² per μm³ by 5 eV. The sphere's plasmon needs ε₁ near −3.5 and a small ε₂.", "From 0.3 eV, the lowest energy that is looked at, to 0.68 eV the crystal is hyperbolic: ε₁ is negative for one polarisation and positive for another, and in both larger in size than ε₂. The loss matters least at 0.30 eV, where ε is 29 + 15i along a, −219 + 168i along b and −220 + 190i along c. Its upper end is set by the negative ε₁, and just beyond it ε is −50 + 51i along c."]}, "run_times": {"this_property": ["r²SCAN single point with independent-particle optics (18 atoms, 160 k-points, 80-point k-mesh for the optics, 219 bands, k·p interpolation between the k-points): 38 s on 16 vCPUs (AMD EPYC)."]}}